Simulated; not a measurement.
{"formula": "BaPdV2O8", "space_group": "P-3", "property": "band gap", "method": {"name": "HSE06, without phonons or spin–orbit coupling, but for the values that name the coupling", "program": "dft", "known_error": "We have no test on such crystals, and in our tests on nine compounds of Pd, Pt or Ir without moments, none an oxide, fluoride or chloride, HSE06 missed the measured gap by 0.3 eV on average, either way."}, "notes": ["If this gap lies between the filled and the empty d levels of Pd, excitations within that shell can absorb light far below it.", "HSE06's band edges were sought on its k-mesh, at points where the ground state's bands lie at or near their edges, and where its own levels pointed to a narrower gap. So a place that symmetry doesn't fix is usually taken from those bands, and is only rough.", "Coordinates of k are in the reciprocal axes of the conventional cell."], "structure": {"cell": {"a": 5.148, "c": 7.414}, "sites": [["Ba", "1a", 0, 0, 0], ["Pd", "1b", 0, 0, 0.5], ["V", "2d", "1/3", "2/3", 0.2785], ["O", "2d", "1/3", "2/3", 0.0553], ["O", "6g", 0.0368, 0.3176, 0.3366]], "relaxed_in": "r²SCAN", "starting_structure": "a calculated one from the Alexandria database"}, "values": {"band_gap_eV": 3.34, "gap_type": "indirect", "valence_top_at": "near k = (0.66, −0.34, 0.42)", "conduction_bottom_at": "near k = (0.32, −0.13, 0.24)", "least_direct_gap_eV": 3.45, "least_direct_gap_at": "near k = (0.43, −0.24, 0.35)", "band_gap_with_spin_orbit_eV": 3.33}, "ground_state": {"method": "r²SCAN", "program": "dft", "energy_above_hull_meV_per_atom": 23, "band_gap_eV": 2.1, "magnetic_order": "none"}, "notes_on_the_results": {"notes": ["The gap with spin–orbit coupling is HSE06's, less the 0.01 eV that the coupling takes from the gap in r²SCAN on this structure."]}, "run_times": {"this_property": ["HSE06 single point with band energies (12 atoms, 75 k-points, bands at 6 k-points): 22 s on 16 vCPUs (AMD EPYC).", "r²SCAN+SOC single point with band energies (12 atoms, 75 k-points, with a search for the band edges over many further k-points): 13 s on 16 vCPUs (AMD EPYC).", "Together these used 9.3 vCPU-minutes.", "Of these, the runs added for a study of the band edges with spin–orbit coupling (methods run: r²SCAN+SOC) used 3.5 vCPU-minutes.", "A calculation may also rest on runs that weren't added for it."]}}